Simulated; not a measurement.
{"formula": "LaPtIn4", "space_group": "Cmcm", "property": "relaxed structure and formation energy", "method": {"name": "r²SCAN", "program": "dft", "known_error": "On alloys and other crystals with few anions or none in our tests, it missed measured formation enthalpies by 0.05 eV per atom and volumes by 1.5% on average. Its competing phases and elements may have used any of our builds. Put on one zero, their energies agreed within 0.13 meV per atom in nine of ten, but about one magnetic run in fifty ended in another state."}, "notes": ["A learned potential took the relaxation's first steps, and DFT finished it. No distortion of lower symmetry was looked for, except any that an order of spins or orbitals brings, so the crystal may be unstable against one.", "The values with spin–orbit coupling rest on a further run, with no atom moved. All the others leave it out.", "The hull is built from a list of measured and predicted phases of these elements, in the same method. Most of those were relaxed by a learned potential and then loosely by DFT, which in a few left the potential's cell as it was.", "In our tests the cohesive energies of 22 transition metals missed by 0.4 eV per atom on average, and a compound carries its elements' errors in proportion.", "The states at the Fermi level are averaged over about 0.1 eV.", "A label such as In1 counts that element's sites, in the structure's order.", "The formation energy is relative to double hcp La, fcc Pt and tetragonal In.", "Our list of phases has no other structure of this formula, so none was compared."], "structure": {"cell": {"a": 4.577, "b": 16.975, "c": 7.453}, "sites": [["La", "4c", 0, 0.3781, 0.25], ["Pt", "4c", 0, 0.7253, 0.25], ["In", "4a", 0, 0, 0], ["In", "4c", 0, 0.5679, 0.25], ["In", "8f", 0, 0.1839, 0.0502]], "relaxed_in": "r²SCAN", "before_relaxation": {"source": "a calculated one from the Alexandria database", "space_group": "Cmcm", "cell": {"a": 4.606, "b": 17.02, "c": 7.518}, "sites": [["La", "4c", 0, 0.376, 0.25], ["Pt", "4c", 0, 0.7259, 0.25], ["In", "4a", 0, 0, 0], ["In", "4c", 0, 0.5667, 0.25], ["In", "8f", 0, 0.1829, 0.0503]]}}, "values": {"formation_energy_eV_per_atom": -0.697, "energy_above_hull_meV_per_atom": 0, "cohesive_energy_eV_per_atom": 3.9, "band_gap_eV": 0.0, "states_at_fermi_level_per_eV_per_atom": 0.31, "unenhanced_sommerfeld_coefficient_mJ_per_K2_per_mol_of_atoms": 0.74, "density_g_per_cm3": 9.1, "volume_Å3_per_atom": 24.13, "magnetic_order": "none", "formation_energy_with_spin_orbit_eV_per_atom": -0.691, "band_gap_with_spin_orbit_eV": 0.0, "states_at_fermi_level_with_spin_orbit_per_eV_per_atom": 0.32, "dimensions_of_bonding": 3, "is_polar": false, "nearest_neighbours_Å": {"Pt–In": 2.67, "In–In": 2.98, "La–In": 3.22}, "neighbours": {"La": "13 In at 3.22 to 3.84 Å and 2 Pt at 3.46 Å", "Pt": "7 In (1 at 2.67, 2 at 2.72 and 4 at 2.82 Å) and 2 La at 3.46 Å", "In1": "8 In (2 at 3.14, 4 at 3.17 and 2 at 3.73 Å) and 4 La at 3.60 Å [distorted cuboctahedron]", "In2": "1 Pt at 2.67 Å, 8 In (4 at 3.17 and 4 at 3.37 Å) and 3 La (1 at 3.22 and 2 at 3.84 Å)", "In3": "3 Pt (1 at 2.72 and 2 at 2.82 Å), 6 In at 2.98 to 3.37 Å and 3 La (2 at 3.37 and 1 at 3.62 Å)"}, "lowest_mixture_of_other_formulas": [{"formula": "La2PtIn8", "space_group": "P4/mmm", "share_of_atoms": 0.611, "formation_energy_eV_per_atom": -0.606, "structure_is_by_analogy": true}, {"formula": "LaPt2In4", "space_group": "Pnma", "share_of_atoms": 0.389, "formation_energy_eV_per_atom": -0.797, "structure_is_from": "Alexandria"}], "energy_above_that_mixture_meV_per_atom": -17}, "notes_on_the_results": {"notes": ["The relaxed crystal is itself among the listed phases, one built by analogy with a form of LaNiIn₄.", "No lower state came from starting with parallel or opposed spins."]}, "run_times": {"relaxation_and_ground_state": ["The learned potential PET-MAD, first guess at the structure, which DFT may not use (12 atoms): 24 s on 4 vCPUs (AMD EPYC).", "r²SCAN single point, 2 runs (12 atoms): 16 s (144 k-points, light settings) and 19 s (45 k-points, spin-polarised) on 4 vCPUs (AMD EPYC).", "r²SCAN single point, 9 runs: from 9 s (12 atoms, 144 k-points, spin-polarised, light settings) to 27 s (24 atoms, 72 k-points, spin-polarised, light settings) on 16 vCPUs (AMD EPYC), summing to 2.5 min.", "r²SCAN relaxation (12 atoms, 160 k-points, 5 steps): 13 s on 16 vCPUs (AMD EPYC).", "r²SCAN single point with band energies (12 atoms, 162 k-points, bands at 152 k-points): 15 s on 16 vCPUs (AMD EPYC).", "r²SCAN single point with density of states (12 atoms, 80 k-points, 640-point k-mesh for the density of states): 15 s on 16 vCPUs (AMD EPYC).", "r²SCAN+SOC single point with density of states (12 atoms, 80 k-points, 640-point k-mesh for the density of states): 40 s on 16 vCPUs (AMD EPYC).", "Together these used 66 vCPU-minutes."]}}